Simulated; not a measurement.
{"material": "Cmcm VB(111) on R-3m PdCoO₂(01-12)", "family": "joints between two conductors", "design": {"substrate": "PdCoO2", "film": "VB", "fit": 1}, "method": "One abrupt interface between two stoichiometric slabs in vacuum, at 0 K, with the film strained to the substrate. Indices are on the axes of each space group's standard setting. Each crystal was relaxed beforehand in r²SCAN+rVV10 in VASP. The learned potential PET-MAD ranked its faces and endings, and with D3 chose the arrangement, and but for magnetic metals and some other magnets set the film's thinning and inner displacements and each slab's far face, which DFT holds as they are. r²SCAN+rVV10 in our DFT code (PAW, 480 eV, dipole correction) relaxed up to 6 Å on each side of the interface, and the same atoms of each slab alone, for up to three pairs of endings. The values are those of the pair with the highest work of separation less the cost of its two cuts, which is the potential's less what the bare slabs gain in DFT.", "check_against_measurements": {"summary": "The works were compared with published values for 30 pairs. The 6 pairs of solid elements, whose values rest on estimated surface energies, were 0.27 J/m² off (root mean square), but the 24 of a metal on a carbide, nitride or boride, mostly measured as liquid drops and then raised by 28% (the median by which the solid metals' calculated surface energies exceed their liquids' measured surface tensions), were 1.3 J/m² too high on average, and their differences hardly beat predicting none (1.15 against 1.26 J/m²). The work functions of 41 faces, nearly all of elements, were 0.31 eV off, and 0.11 eV too low on average. Works between other compounds, and the distance, are unchecked. About a fifth of the library was added after this comparison: most of its magnets, ordered alloys and semimetals, every crystal of over 24 atoms, and those with Pr, Nd or a noble gas.", "properties": {"work of separation": {"bar": "missed, with an error in a change of 1.18 J/m², against a bar of 0.45 and 1.44 for predicting no change", "least_change_taken_as_resolved": "1.45 J/m²"}, "contact potential": {"bar": "missed, with an error in a change of 0.41 eV, against a bar of 0.30 and 0.82 for predicting no change", "least_change_taken_as_resolved": "0.45 eV"}}}, "warnings": ["Nothing tests how far the two crystals would react in time, or whether this interface could be grown. Other faces, endings or oxygen contents can give very different values."], "substrate": {"formula": "PdCoO2", "space_group": "R-3m", "lattice_lengths_A": [2.817, 2.817, 17.74], "face": "(01-12)", "cells_in_the_ending": 1, "outer_planes_before_relaxing": "O, PdCo at 0.5 Å, O at 1.1 Å, O at 2.4 Å", "on_the_relaxed_bare_face": "each element's outermost atom lies at a depth of 0.0 Å for O, 0.5 Å for Co and 0.6 Å for Pd", "bare_work_function_eV": 5.01}, "film": {"formula": "VB", "space_group": "Cmcm", "lattice_lengths_A": [3.031, 7.999, 2.955], "face": "(111)", "cells_in_the_ending": 1, "outer_planes_before_relaxing": "VB, VB at 0.7 Å, VB at 2.1 Å, VB at 2.7 Å", "on_the_relaxed_bare_face": "each element's outermost atom lies at a depth of 0.0 Å for B and 0.2 Å for V", "note": "The lattice lengths are the unstrained crystal's, and the bare levels the strained film's.", "bare_work_function_eV": 4.7}, "fit": "3 cells of VB(111) on 3 of PdCoO₂(01-12), with [3-1-2] along [20-2-1], in 51.8 Å² and 132 atoms; the film is strained by +0.3% and −1.6% in the plane and +0.3% along its normal", "values": {"work_of_separation_J_per_m2": 3.1, "shortest_distance_across_A": 1.46, "contact_potential_eV": -0.32}, "standard_errors": {}, "definitions": {"work_of_separation_J_per_m2": "The energy to part the interface into two relaxed slabs, with the film still strained.", "shortest_distance_across_A": "The shortest distance between an atom of the substrate and one of the film.", "contact_potential_eV": "The film's work function less the substrate's, on the bare faces that join."}, "search": ["the learned potential PET-MAD, with D3's dispersion, relaxed 32 placings, and has a work of separation of 3.41 J/m² for this one", "PdCoO₂ ends, before relaxing and in one cell of its face, in O, PdCo at 0.5 Å, O at 1.1 Å, O at 2.4 Å", "VB ends, before relaxing and in one cell of its face, in VB, VB at 0.7 Å, VB at 2.1 Å, VB at 2.7 Å"], "other_endings": [], "bonding": "shortest distance across 1.46 Å (B–O, the film's atom first); contacts within 1.17 times their covalent radii and 0.7 Å of both atoms' shortest: B–O 1.9 per nm² at 1.46 Å, V–O 5.8 per nm² at 1.86–2.35 Å, B–Pd 1.9 per nm² at 2.17 Å, B–Co 1.9 per nm² at 2.21 Å, V–Pd 11.6 per nm² at 2.50–3.30 Å, V–Co 3.9 per nm² at 2.60–3.11 Å", "structure": {"cell_A": [[2.817, 6.133, 0.0], [-5.634, 6.133, 0.0], [0.0, 0.0, 35.84]], "symbols": "O Co Pd O O Co Pd O O Co Pd O O Co Pd O O Co Pd O O Co Pd O O Co Pd O O Co Pd O O Co Pd O O Co Pd O O Co Pd O O Co Pd O O Co Pd O O Co Pd O O Co Pd O B V V B B V V B B V V B B V V B B V V B B V V B B V V B B V V B B V V B B V V B B V V B B V V B B V V B B V V B B V V B B V V B B V V B B V V B", "substrate_atoms": 60, "positions_from_the_learned_potential_A": [[-1.41, 8.5, 6.53], [-2.82, 9.54, 7.07], [-1.41, 6.62, 7.1], [-4.22, 4.63, 7.51], [-2.82, 9.18, 8.87], [-1.41, 10.32, 9.38], [-2.82, 7.25, 9.41], [-2.82, 11.46, 9.91], [-1.41, 9.83, 11.21], [-2.82, 10.97, 11.74], [-1.41, 7.91, 11.74], [-4.23, 5.98, 12.27], [-2.82, 10.49, 13.56], [-4.22, 5.51, 14.09], [-2.82, 8.55, 14.06], [-2.8, 6.64, 14.63], [-4.22, 4.99, 15.88], [-2.8, 6.06, 16.54], [-1.46, 9.2, 16.36], [-1.37, 7.25, 17.09], [-4.23, 8.5, 6.53], [0.0, 3.41, 7.07], [-4.22, 6.62, 7.1], [1.41, 4.63, 7.51], [0.0, 3.05, 8.87], [1.41, 4.19, 9.38], [0.0, 1.12, 9.41], [0.0, 5.32, 9.91], [1.41, 3.7, 11.21], [0.0, 4.84, 11.74], [-4.23, 7.91, 11.74], [1.41, 5.98, 12.28], [0.0, 4.36, 13.56], [1.4, 5.49, 14.11], [-0.01, 2.42, 14.1], [-0.02, 0.5, 14.65], [1.39, 4.99, 15.97], [-2.8, 12.19, 16.51], [-4.23, 9.17, 16.41], [-4.21, 7.19, 16.87], [-1.41, 2.37, 6.53], [-2.82, 3.41, 7.07], [1.41, 6.62, 7.1], [-1.41, 4.63, 7.51], [0.0, 9.18, 8.87], [-1.41, 4.19, 9.38], [0.0, 7.25, 9.41], [-2.82, 5.32, 9.91], [-1.41, 3.7, 11.21], [-2.82, 4.84, 11.74], [-1.41, 1.77, 11.74], [-1.41, 5.98, 12.27], [-2.81, 4.37, 13.57], [-1.4, 5.51, 14.1], [0.01, 8.56, 14.09], [0.01, 6.65, 14.63], [-1.37, 5.02, 15.93], [-0.01, 6.12, 16.53], [-1.4, 3.11, 16.52], [1.45, 7.3, 17.14], [0.57, 6.97, 29.31], [1.6, 5.1, 29.1], [-1.09, 5.49, 28.72], [0.04, 3.6, 28.71], [0.46, 4.74, 27.31], [0.64, 6.95, 27.12], [-1.13, 3.25, 26.73], [-0.96, 5.45, 26.55], [-0.52, 6.61, 25.26], [0.59, 4.73, 25.09], [-2.11, 5.12, 24.68], [-1.01, 3.23, 24.5], [-0.56, 4.4, 23.22], [-0.4, 6.59, 23.04], [1.6, 4.95, 22.64], [-1.99, 5.1, 22.46], [-1.53, 6.26, 21.16], [-0.45, 4.39, 20.97], [0.63, 6.82, 20.56], [1.72, 4.91, 20.44], [-1.63, 4.05, 19.05], [-1.44, 6.3, 18.87], [0.56, 4.55, 18.58], [0.84, 6.72, 18.38], [-4.12, 9.01, 29.31], [-3.09, 7.14, 29.1], [-0.15, 1.4, 28.72], [-4.66, 5.64, 28.71], [-4.23, 6.78, 27.31], [-4.06, 8.99, 27.12], [-3.0, 11.43, 26.73], [-0.02, 1.37, 26.55], [0.42, 2.53, 25.26], [-4.11, 6.77, 25.09], [1.65, 7.16, 24.68], [-2.89, 11.41, 24.5], [-5.25, 6.44, 23.22], [0.54, 2.51, 23.05], [-3.09, 6.99, 22.64], [1.75, 7.15, 22.46], [-0.61, 2.18, 21.17], [-5.14, 6.42, 21.03], [-4.1, 8.85, 20.64], [-2.97, 6.97, 20.45], [2.19, 6.02, 19.18], [-0.48, 2.18, 18.98], [-4.15, 6.64, 18.64], [-3.95, 8.9, 18.51], [-3.18, 4.92, 29.31], [-2.15, 3.06, 29.1], [-2.03, 9.57, 28.72], [-0.9, 7.69, 28.71], [-0.48, 8.83, 27.31], [-3.12, 4.91, 27.12], [-2.06, 7.34, 26.73], [-1.9, 9.54, 26.55], [-1.46, 10.7, 25.26], [-0.35, 8.82, 25.09], [-3.05, 9.21, 24.68], [-1.95, 7.32, 24.5], [-1.5, 8.49, 23.22], [-4.15, 4.55, 23.05], [-2.15, 2.9, 22.62], [-2.93, 9.19, 22.47], [-2.48, 10.34, 21.19], [-1.37, 8.47, 21.01], [-3.13, 4.78, 20.58], [-2.04, 2.89, 20.39], [-2.59, 8.15, 19.2], [-2.34, 10.32, 18.98], [-0.44, 8.7, 18.57], [-3.03, 4.81, 18.37]], "relaxed_positions_A": [[-1.41, 8.5, 6.53], [-2.82, 9.54, 7.07], [-1.41, 6.62, 7.1], [-4.22, 4.63, 7.51], [-2.82, 9.18, 8.87], [-1.41, 10.32, 9.38], [-2.82, 7.25, 9.41], [-2.82, 11.46, 9.91], [-1.41, 9.83, 11.21], [-2.82, 10.97, 11.74], [-1.41, 7.91, 11.74], [-4.23, 5.98, 12.26], [-2.82, 10.47, 13.56], [-4.23, 5.48, 14.09], [-2.83, 8.52, 14.05], [-2.81, 6.61, 14.63], [-4.24, 4.96, 15.88], [-2.81, 6.04, 16.52], [-1.46, 9.17, 16.35], [-1.38, 7.24, 17.08], [-4.23, 8.5, 6.53], [0.0, 3.41, 7.07], [-4.22, 6.62, 7.1], [1.41, 4.63, 7.51], [0.0, 3.05, 8.87], [1.41, 4.19, 9.38], [0.0, 1.12, 9.41], [0.0, 5.32, 9.91], [1.41, 3.7, 11.21], [0.0, 4.84, 11.74], [-4.23, 7.91, 11.74], [1.41, 5.98, 12.28], [-0.01, 4.33, 13.56], [1.39, 5.47, 14.1], [-0.02, 2.39, 14.07], [-0.03, 0.47, 14.64], [1.37, 4.95, 15.95], [-2.82, 12.16, 16.51], [-4.25, 9.13, 16.36], [-4.24, 7.18, 16.85], [-1.41, 2.37, 6.53], [-2.82, 3.41, 7.07], [1.41, 6.62, 7.1], [-1.41, 4.63, 7.51], [0.0, 9.18, 8.87], [-1.41, 4.19, 9.38], [0.0, 7.25, 9.41], [-2.82, 5.32, 9.91], [-1.41, 3.7, 11.21], [-2.82, 4.84, 11.74], [-1.41, 1.77, 11.74], [-1.41, 5.98, 12.27], [-2.82, 4.34, 13.56], [-1.41, 5.48, 14.09], [-0.0, 8.53, 14.07], [-0.01, 6.61, 14.61], [-1.4, 4.97, 15.93], [-0.04, 6.08, 16.51], [-1.42, 3.06, 16.49], [1.38, 7.24, 17.05], [0.6, 7.03, 29.34], [1.63, 5.17, 29.12], [-1.06, 5.55, 28.75], [0.07, 3.67, 28.74], [0.49, 4.81, 27.34], [0.66, 7.02, 27.15], [-1.1, 3.32, 26.76], [-0.94, 5.52, 26.57], [-0.49, 6.68, 25.29], [0.62, 4.79, 25.12], [-2.08, 5.19, 24.71], [-0.98, 3.3, 24.53], [-0.53, 4.46, 23.25], [-0.37, 6.66, 23.06], [1.63, 5.01, 22.66], [-1.96, 5.16, 22.48], [-1.5, 6.32, 21.17], [-0.41, 4.45, 20.99], [0.67, 6.89, 20.56], [1.76, 4.97, 20.44], [-1.58, 4.12, 19.05], [-1.41, 6.35, 18.87], [0.63, 4.6, 18.55], [0.89, 6.81, 18.36], [-4.09, 9.08, 29.34], [-3.06, 7.21, 29.12], [-0.12, 1.46, 28.75], [-4.63, 5.71, 28.74], [-4.21, 6.85, 27.34], [-4.03, 9.06, 27.15], [-2.98, 11.5, 26.76], [0.0, 1.43, 26.57], [0.45, 2.59, 25.29], [-4.08, 6.84, 25.12], [1.67, 7.23, 24.71], [-2.86, 11.48, 24.53], [-5.22, 6.51, 23.25], [0.57, 2.57, 23.07], [-3.06, 7.05, 22.67], [1.78, 7.21, 22.48], [-0.58, 2.25, 21.2], [-5.11, 6.47, 21.05], [-4.06, 8.91, 20.65], [-2.94, 7.03, 20.47], [2.25, 6.1, 19.16], [-0.41, 2.27, 19.05], [-4.1, 6.71, 18.64], [-3.89, 8.95, 18.49], [-3.15, 4.99, 29.34], [-2.12, 3.12, 29.12], [-2.0, 9.64, 28.75], [-0.87, 7.76, 28.74], [-0.45, 8.9, 27.34], [-3.09, 4.97, 27.15], [-2.04, 7.41, 26.76], [-1.87, 9.61, 26.57], [-1.43, 10.77, 25.29], [-0.32, 8.88, 25.12], [-3.02, 9.27, 24.71], [-1.92, 7.39, 24.53], [-1.47, 8.55, 23.25], [-4.12, 4.62, 23.07], [-2.13, 2.97, 22.65], [-2.9, 9.25, 22.5], [-2.45, 10.41, 21.21], [-1.34, 8.52, 21.02], [-3.1, 4.84, 20.61], [-2.0, 2.96, 20.41], [-2.54, 8.2, 19.21], [-2.29, 10.38, 19.01], [-0.37, 8.76, 18.56], [-3.01, 4.85, 18.37]], "largest_force_eV_per_A": 0.055}, "run_times": ["structure search with the learned potential PET-MAD and D3 (132 atoms): 314 s on 16 vCPUs (AMD EPYC).", "r²SCAN+rVV10 relaxation of a slab in our DFT code, 3 runs (60 to 132 atoms): 95 to 318 s each on 16 vCPUs (Intel Xeon).", "r²SCAN+rVV10 single point of a slab in our DFT code, 3 runs (60 to 132 atoms): 73 to 439 s each on 16 vCPUs (Intel Xeon)."]}